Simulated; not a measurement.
{"formula": "Ag5Te4", "space_group": "I4/m", "property": "orbital make-up of the electronic states", "method": {"name": "r²SCAN, with Löwdin's projections of the states", "program": "our DFT code", "known_error": "In our tests on 61 crystals, our DFT code and VASP agreed within 0.05 eV on a centre and 1 point on a share nine times in ten, but another choice of orbitals often changes a share by 10 to 60% of itself, and typically moves a centre by 0.1 eV, or by 0.3 for an early metal's d and 0.7 for a metal's p."}, "notes": ["Our DFT code projects the states on free atoms' orbitals, made orthogonal by Löwdin's method, and our own script averages over energy, so counts and shares are approximate.", "A shell's centre is the mean energy of the middle 80% of its filled states, over all its element's atoms, and its marks are the means around their 10% and 90% points. Its count includes its share of the bonds, so a formally empty shell has one too.", "Energies are from the Fermi level, and states are counted down to −12 eV, or −17 for Te 5s and Te 5p. A shell may have gaps between its marks, so its centre is a mean and needn't be a level. Weight in a distant band can pull a mark far out, and the centre too.", "Densities of states are of both spins, and are converged to about 5%, except beside narrow peaks and in dips. Those at the Fermi level are averaged over about 0.1 eV, so beside a steep edge they take in its tail.", "The rest of the states lies in shells that aren't named, such as most elements' outer s, or in no orbital, as between the atoms. Most metals' empty p shells aren't projected on, so their neighbours' counts and shares take in part of that weight.", "These states are calculated without spin–orbit coupling, which would split Te 5p."], "values": {"filled_shells": {"Ag 4d": {"electrons_per_atom": 9.8, "centre_eV": -4.67, "lower_mark_eV": -5.8, "upper_mark_eV": -3.4}, "Te 5s": {"electrons_per_atom": 1.9, "centre_eV": -11.31, "lower_mark_eV": -12.0, "upper_mark_eV": -6.8}, "Te 5p": {"electrons_per_atom": 4.5, "centre_eV": -2.74, "lower_mark_eV": -5.6, "upper_mark_eV": -0.5}}, "states_at_the_fermi_level_per_eV_per_atom": 0.46, "mean_states_per_eV_per_atom_in_ranges_from_the_fermi_level": {"−1.5 to 0 eV": 0.52, "−0.3 to 0 eV": 0.46, "0 to 0.3 eV": 0.51, "0 to 1.5 eV": 0.24}, "shares_at_the_fermi_level_percent": {"Te 5p": 80, "Ag 4d": 14, "Te 5s": 1, "the rest": 5}, "states_at_the_fermi_level_per_eV_per_atom_of_its_element": {"Ag 4d": 0.12, "Te 5s": 0.009, "Te 5p": 0.82}}, "structure": {"cell": {"a": 10.123, "c": 4.33}, "sites": [["Ag", "2a", 0, 0, 0], ["Ag", "8h", 0.3255, 0.3798, 0], ["Te", "8h", 0.0571, 0.2786, 0]], "relaxed_in": "r²SCAN", "starting_structure": "a calculated one from the Alexandria database"}, "ground_state": {"method": "r²SCAN", "program": "our DFT code", "energy_above_hull_meV_per_atom": 77, "magnetic_order": "none"}, "notes_on_the_results": {"notes": ["Within 1.5 eV of the Fermi level the density of states, per eV and atom and averaged over about 0.1 eV, is highest (0.65) at −0.70 eV. Within 1.5 eV of the Fermi level it is lowest (0.035) at +1.05 eV."]}, "run_times": {"this_property": ["Our DFT code, r²SCAN single point with density of states (9 atoms, 9×9×9 k-mesh, 17×17×17 k-mesh for the density of states): 1.9 min on 16 vCPUs (Intel Xeon)."]}}